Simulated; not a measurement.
{"formula": "TiCoNiGa", "space_group": "F-43m", "property": "Bader charges", "method": {"name": "r²SCAN, with Bader's analysis of the density", "program": "our DFT code", "known_error": "In our tests on over 100 crystals, our DFT code's and VASP's mean charges of an element differed by 0.01 e in the median, and by about 0.3 e at most, in perchlorates, where our DFT code's match a calculation with all the electrons."}, "notes": ["A Bader charge is not an oxidation state: in a salt it's usually smaller, and in an alloy it also counts how the atoms share the space.", "Our own script averages the atoms' charges, and gives any maximum of the density on a bond between two like atoms of a non-metal or metalloid to those atoms.", "Electrons between the atoms, as in an electride, count as an atom's unless the density has a maximum there.", "The remaining notes are on the crystal's structure and ground state.", "r²SCAN can give a metal moments that are too large, or that the real one lacks, and can choose the wrong order."], "values": {"mean_charges_e": {"Ti": 1.37, "Co": -0.56, "Ni": -0.75, "Ga": -0.07}, "mean_basin_volumes_Å3": {"Ti": 9.4, "Co": 13.5, "Ni": 13.8, "Ga": 13.3}}, "structure": {"cell": {"a": 5.845}, "sites": [["Ti", "4a", 0, 0, 0], ["Co", "4c", 0.25, 0.25, 0.25], ["Ni", "4d", 0.75, 0.75, 0.75], ["Ga", "4b", 0.5, 0.5, 0.5]], "relaxed_in": "r²SCAN", "starting_structure": "a calculated one from the Open Quantum Materials Database"}, "ground_state": {"method": "r²SCAN", "program": "our DFT code", "energy_above_hull_meV_per_atom": 0, "magnetic_order": "ferromagnetic"}, "run_times": {"this_property": ["Our DFT code, r²SCAN single point with Bader charges (4 atoms, 16×16×16 k-mesh, spin-polarised): 58 s on 4 vCPUs (AMD EPYC)."]}}